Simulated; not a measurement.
{"formula": "TiN", "space_group": "Fm-3m", "property": "dilute substitutional solute", "of": {"solute": "V", "on_the_site_of": "Ti"}, "method": {"name": "r²SCAN supercell, relaxed in a fixed cell and corrected for its strain", "program": "dft", "known_error": "In pure non-magnetic metals, plain r²SCAN missed 22 measured heats of solution by 0.13 eV on average and up to 0.5, 32 changes of volume by 0.6 Å³ and up to 3.8, with transition metals' the worst, and 18 bindings with a vacancy by 0.07 eV and up to 0.2, and all three heats at saturation were 0.3 to 0.7 eV too high; no compound was checked."}, "notes": ["One atom of V took the place of one of Ti in a supercell of 72 atoms that repeats every 9.5 Å, and the atoms were relaxed in the fixed cell.", "No site between the atoms was calculated. Each relaxation kept its starting symmetry, so a lower form with less would have been missed. Zero-point motion and the entropy of vibrations are left out."], "values": {"replaces": "Ti", "heat_of_solution_from_its_element_eV": -1.52, "chemical_potential_of_the_replaced_atom_for_that_heat_from_its_element_eV": -2.86, "heat_of_solution_at_saturation_eV": 0.16, "change_of_volume_Å3_per_solute_atom": -0.8, "solute_moment_μB": 1.4}, "structure": {"cell": {"a": 4.232}, "sites": [["Ti", "4a", 0, 0, 0], ["N", "4b", 0.5, 0.5, 0.5]], "relaxed_in": "r²SCAN", "starting_structure": "a measured one from the Crystallography Open Database"}, "ground_state": {"method": "r²SCAN", "program": "dft", "energy_above_hull_meV_per_atom": 0, "magnetic_order": "none"}, "notes_on_the_results": {"notes": ["Its heat of solution on Ti is −1.52 eV, counted from bcc V (space group Im-3m), so dissolving it gives off heat. That is for the growth of the host that favours the solute most, with a chemical potential, counted from the element at 0 K, of −2.86 eV for Ti, in equilibrium with N₂ gas at 1000 K and 1 bar. At saturation the heat on Ti is 0.16 eV, with chemical potentials, counted from the elements at 0 K, of −0.57 eV for V and −1.75 eV for Ti, in equilibrium with solid VN from the Materials Project. The higher that is, the less dissolves there. The other elements' sites weren't calculated, and may be cheaper.", "Relaxing moves the nearest atoms: 6 N by 0.01 Å outwards on average. By the cell's stress and the host's bulk modulus, each atom of V would shrink the crystal by 0.8 Å³, or 8% of a mean atom's volume. The V has a moment of 1.37 μB. A real solute's may fluctuate or be screened, which this calculation can't show, and its size and heat depend on it. The cell has a net moment of 1.18 μB, along the solute's."]}, "run_times": {"this_property": ["Choice of a supercell: 6 s on 16 vCPUs (Intel Xeon).", "r²SCAN single point, 3 runs (2 atoms, 7,776 k-points): 40 to 46 s each on 4 vCPUs (Intel Xeon), summing to 2.1 min.", "r²SCAN single point, 2 runs (72 atoms, spin-polarised): 28 s (3×3×3 k-mesh) and 2.6 min (6×6×6 k-mesh) on 16 vCPUs (AMD EPYC).", "r²SCAN relaxation in a fixed cell, 3 runs (72 atoms, 3×3×3 k-mesh): from 21 s (4 steps) to 40 s (spin-polarised, 4 steps) on 16 vCPUs (AMD EPYC), summing to 87 s.", "Together these used 82 vCPU-minutes.", "Its runs, timed or not, include those on the perfect crystal, but not any shared ones behind its elements' energies and its competing phases."]}}